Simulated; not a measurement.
{"formula": "HfMnP", "space_group": "Pnma", "property": "relaxed structure and formation energy", "method": {"name": "r²SCAN", "program": "dft", "known_error": "On magnetic metals in our tests, it missed measured formation enthalpies by 0.08 eV per atom and volumes by 2% on average. Its competing phases and elements may have used any of our builds. Put on one zero, their energies agreed within 0.13 meV per atom in nine of ten, but about one magnetic run in fifty ended in another state."}, "notes": ["A learned potential took the relaxation's first steps, and DFT finished it. No distortion of lower symmetry was looked for, except any that an order of spins or orbitals brings, so the crystal may be unstable against one.", "The values with spin–orbit coupling rest on a further run, with no atom moved and the spins started along c. All the others leave it out.", "The hull is built from a list of measured and predicted phases of these elements, in the same method. Most of those were relaxed by a learned potential and then loosely by DFT, which in a few left the potential's cell as it was.", "In our tests the cohesive energies of 22 transition metals missed by 0.4 eV per atom on average, and a compound carries its elements' errors in proportion.", "The states at the Fermi level are averaged over about 0.1 eV.", "The relaxed crystal is itself among the listed phases, one from the Materials Project.", "r²SCAN can give a metal moments that are too large, or that the real one lacks, and can choose the wrong order."], "caution": "Some of these results are doubtful; see the notes after them.", "values": {"formation_energy_eV_per_atom": -1.044, "energy_above_hull_meV_per_atom": 0, "cohesive_energy_eV_per_atom": 5.37, "band_gap_eV": 0.0, "states_at_fermi_level_per_eV_per_atom": 0.21, "unenhanced_sommerfeld_coefficient_mJ_per_K2_per_mol_of_atoms": 0.5, "density_g_per_cm3": 10.23, "volume_Å3_per_atom": 14.31, "magnetic_order": "ferromagnetic", "kind_of_order_is_decided_in_this_method": true, "net_moment_μB_per_formula_unit": 2.07, "formation_energy_with_spin_orbit_eV_per_atom": -1.045, "band_gap_with_spin_orbit_eV": 0.0, "states_at_fermi_level_with_spin_orbit_per_eV_per_atom": 0.22, "dimensions_of_bonding": 3, "is_polar": false, "nearest_neighbours_Å": {"Mn–P": 2.38, "Hf–P": 2.63}, "neighbours": {"Hf": "5 P (2 at 2.63, 2 at 2.65 and 1 at 2.71 Å), 6 Mn at 2.89 to 3.10 Å and 4 Hf (2 at 3.21 and 2 at 3.38 Å)", "Mn": "4 P (2 at 2.38, 1 at 2.43 and 1 at 2.47 Å), 2 Mn at 2.64 Å and 6 Hf at 2.89 to 3.10 Å [MnP₄ tetrahedron, angles 97 to 118°]", "P": "4 Mn (2 at 2.38, 1 at 2.43 and 1 at 2.47 Å) and 5 Hf (2 at 2.63, 2 at 2.65 and 1 at 2.71 Å)"}, "lowest_mixture_of_other_formulas": [{"formula": "HfP", "space_group": "P6_3/mmc", "share_of_atoms": 0.667, "formation_energy_eV_per_atom": -1.437, "structure_is_from": "the Materials Project"}, {"formula": "Mn", "share_of_atoms": 0.333}], "energy_above_that_mixture_meV_per_atom": -86}, "measured": ["Measured: saturation moment per atom 0.6667 μB (orthorhombic TiNiSi-type, 2 K, magnetometry)."], "structure": {"cell": {"a": 6.377, "b": 3.584, "c": 7.513}, "sites": [["Hf", "4c", 0.0349, 0.25, 0.1748], ["Mn", "4c", 0.135, 0.25, 0.56], ["P", "4c", 0.2633, 0.25, 0.8703]], "relaxed_in": "r²SCAN", "before_relaxation": {"source": "a calculated one from the Materials Project", "space_group": "Pnma", "cell": {"a": 6.37, "b": 3.581, "c": 7.503}, "sites": [["Hf", "4c", 0.0348, 0.25, 0.1748], ["Mn", "4c", 0.135, 0.25, 0.5601], ["P", "4c", 0.2631, 0.25, 0.8704]]}}, "notes_on_the_results": {"notes": ["Through its 5 P, Hf shares edges with 6 Hf and 6 Mn, and corners with 8 Hf (Hf–P–Hf 137 to 138°) and 8 Mn. Through its 4 P, Mn shares edges with 6 Hf and 2 Mn, and corners with 8 Hf and 8 Mn (Mn–P–Mn 98 to 131°).", "The formation energy is relative to hcp Hf, antiferromagnetic δ-Mn (lower in r²SCAN than its usual form) and black P (measured enthalpies usually start from red P or else from white P, which lies higher).", "Learned potentials relaxed some other structures of this formula and put them higher, and DFT didn't calculate them, so one may still be lower. The nearest is in space group P-62m, and is estimated to lie about 45 meV per atom higher.", "It has no gap, as the valence and conduction bands overlap, by at least 0.69 eV.", "With spin–orbit coupling it has no gap, as the valence and conduction bands, of both spins together, overlap by at least 0.67 eV. Without it there is none, as they overlap by at least 0.69 eV. The two overlaps come from different k-points, so a change in them needn't all be the coupling's."]}, "run_times": {"relaxation_and_ground_state": ["The learned potential PET-OMat, first guess at the structure, which DFT may not use (12 atoms): 11 s on 4 vCPUs (AMD EPYC).", "r²SCAN single point, 3 runs (12 atoms): from 14 s (60 k-points, spin-polarised) to 44 s (270 k-points, spin-polarised, light settings) on 4 vCPUs, summing to 73 s.", "r²SCAN single point, 20 runs (spin-polarised): from 9 s (12 atoms, 270 k-points, light settings) to 40 s (24 atoms, 108 k-points, light settings) on 16 vCPUs, summing to 7.3 min.", "r²SCAN single point, 2 runs (12 atoms, 500 k-points, spin-polarised): 3 s each on one H100 GPU.", "r²SCAN relaxation, 3 runs (12 atoms, 240 k-points, spin-polarised, 6 steps): 23 to 35 s each on 16 vCPUs (AMD EPYC), summing to 85 s.", "r²SCAN relaxation (12 atoms, 240 k-points, spin-polarised, 6 steps): 91 s on 4 vCPUs (Intel Xeon 6975P-C).", "r²SCAN single point with band energies (12 atoms, 540 k-points, bands at 246 k-points, spin-polarised): 4 s on one H100 GPU.", "r²SCAN single point with band energies, 3 runs (12 atoms, 540 k-points, spin-polarised): from 43 s (bands at 26 k-points) to 3.8 min (bands at 25 k-points) on 4 vCPUs, summing to 6.0 min.", "r²SCAN single point with band energies (12 atoms, 540 k-points, bands at 359 k-points, spin-polarised): 31 s on 16 vCPUs (AMD EPYC).", "r²SCAN single point with density of states (12 atoms, 108 k-points, 864-point k-mesh for the density of states, spin-polarised): 35 s on 4 vCPUs (Intel Xeon 6975P-C).", "r²SCAN+SOC single point with density of states (12 atoms, 108 k-points, 864-point k-mesh for the density of states): 2.9 min on 16 vCPUs (AMD EPYC).", "r²SCAN+SOC single point with band energies (12 atoms, 108 k-points, bands at 23 k-points): 79 s on 16 vCPUs (AMD EPYC).", "Together these used 4.2 vCPU-hours and 11 s of an H100."]}}